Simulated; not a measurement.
{"formula": "SrPtF6", "space_group": "R-3m", "property": "refractive index and optical absorption", "method": {"name": "r²SCAN by independent particles, moved to HSE06's gap, without excitons, local fields, phonons or spin–orbit coupling", "program": "dft", "known_error": "In our tests on 54 crystals with direct gaps over 1.2 eV, it missed the refractive index measured below the gap by 3% on average, while Abbe numbers were about a quarter too high, and absorption near the edge was often only half the measured."}, "notes": ["If p, d or f levels of Pt form a band edge, spin–orbit coupling mixes them, which can brighten a weak or forbidden transition, though not one that parity forbids.", "If this gap lies between the filled and the empty d levels of Pt, excitations within that shell can absorb light far below it.", "The onsets share the error of HSE06's gap. We have no test on such crystals, and in our tests on nine compounds of Pd, Pt or Ir without moments, none an oxide, fluoride or chloride, HSE06 missed the measured gap by 0.3 eV on average, either way.", "Coordinates of k are in the reciprocal axes of the conventional cell.", "The remaining notes are on the crystal's structure and ground state.", "In our tests on compounds of Rh, Ir, Pd, Pt or Au with oxygen or a halogen, the gap in r²SCAN was typically 30 to 50% narrower than HSE06's, which may itself be too wide.", "With spin–orbit coupling a gap in r²SCAN is usually too narrow, so it needn't be nearer the real one than the gap without."], "caution": "Some of these results are doubtful; see the notes after them.", "structure": {"cell": {"a": 7.232, "c": 7.043}, "sites": [["Sr", "3a", 0, 0, 0], ["Pt", "3b", 0, 0, 0.5], ["F", "18h", 0.119, 0.881, 0.6764]], "relaxed_in": "r²SCAN", "starting_structure": "a calculated one from the Alexandria database"}, "values": {"refractive_index_at_long_wavelengths": 1.67, "electronic_permittivity": 2.78, "refractive_index_at_589_nm": 1.69, "refractive_index_at_589_nm_by_polarisation": {"across c": 1.66, "along c": 1.75}, "birefringence_at_long_wavelengths": 0.083, "birefringence_at_589_nm": 0.088, "abbe_number": 49, "onset_of_direct_absorption_at_1_per_μm_eV": 5.01, "onset_above_band_gap_eV": 0.21, "onset_of_direct_absorption_at_10_per_μm_eV": 7.07, "direct_absorption_at_589_nm_per_μm": 0, "efficiency_of_an_ideal_solar_cell_0.5_μm_thick_by_direct_absorption_percent": 0.0}, "ground_state": {"method": "r²SCAN", "program": "dft", "energy_above_hull_meV_per_atom": 9, "magnetic_order": "none"}, "notes_on_the_results": {"notes": ["Every transition is moved up by 1.70 eV, which makes the least direct gap 4.87 eV, as in HSE06. The band gap in HSE06 is 4.79 eV, and without phonons nothing is absorbed between the two.", "The transition across r²SCAN's least direct gap, at a point near k = (0.3, 0.7, 0.29), is forbidden or nearly so: its Kane energy 2|p|²/m is under 0.01 eV. The first transition at that point whose mean Kane energy is 1 eV or more lies 2.76 eV higher.", "The polarisations' onsets lie close together: their spread, from where one reaches 1 per μm to where all do, is 0.01 eV.", "Up to 12 eV, the mean ε₂, smoothed by 0.1 eV, has peaks of 0.31 at 5.3 eV, 5.2 at 7.8 eV and 3.9 at 8.7 eV.", "Spin–orbit coupling, which is left out, narrows the least direct gap by 0.29 eV, and may move the onsets by as much.", "The remaining notes are on the crystal's structure and ground state.", "The crystal lies 9 meV per atom above another structure of this formula, one from our own calculations in space group R-3."]}, "run_times": {"this_property": ["HSE06 single point with band energies, 2 runs (8 atoms, 54 k-points): 12 s (bands at 4 k-points) and 13 s (bands at 1 k-point) on 16 vCPUs (AMD EPYC).", "r²SCAN single point with independent-particle optics, 2 runs (8 atoms, 160 k-points): 9 s (1 k-point for the optics, 24 empty bands) and 1.8 min (34 empty bands, k·p interpolation between the k-points) on 4 vCPUs (AMD EPYC).", "Together these used 14 vCPU-minutes."]}}